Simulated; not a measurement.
{"formula": "Pd12AlSn3", "space_group": "P4/mmm", "property": "relaxed structure and formation energy", "method": {"name": "r²SCAN", "program": "dft", "known_error": "On alloys and other crystals with few anions or none in our tests, it missed measured formation enthalpies by 0.05 eV per atom and volumes by 1.5% on average. Its competing phases and elements may have used any of our builds. Put on one zero, their energies agreed within 0.13 meV per atom in nine of ten, but about one magnetic run in fifty ended in another state."}, "notes": ["A learned potential took the relaxation's first steps, and DFT finished it. No distortion of lower symmetry was looked for, except any that an order of spins or orbitals brings, so the crystal may be unstable against one.", "The values with spin–orbit coupling rest on a further run, with no atom moved. All the others leave it out.", "The hull is built from a list of measured and predicted phases of these elements, in the same method. Most of those were relaxed by a learned potential and then loosely by DFT, which in a few left the potential's cell as it was.", "In our tests the cohesive energies of 22 transition metals missed by 0.4 eV per atom on average, and a compound carries its elements' errors in proportion.", "The states at the Fermi level are averaged over about 0.1 eV.", "A label such as Pd1 counts that element's sites, in the structure's order.", "The formation energy is relative to fcc Pd (ferromagnetic in r²SCAN, unlike the real metal; the moments lower that metal by about 10 meV per Pd atom), fcc Al and grey Sn.", "Our list of phases has no other structure of this formula, so none was compared.", "r²SCAN puts grey tin, the reference for Sn, about 0.1 eV per atom too far below white tin, the metal (against the real difference in Mehl et al., arXiv:2010.07168). So a metal's formation energy can be about 0.1 eV too high for each Sn atom, as our fit to measured intermetallics also finds, with a wide scatter. That changes its energy above the hull only where elemental Sn is a competing phase."], "structure": {"cell": {"a": 3.979, "c": 15.812}, "sites": [["Pd", "1a", 0, 0, 0], ["Pd", "1b", 0, 0, 0.5], ["Pd", "2g", 0, 0, 0.2459], ["Pd", "4i", 0, 0.5, 0.1176], ["Pd", "4i", 0, 0.5, 0.3727], ["Al", "1c", 0.5, 0.5, 0], ["Sn", "1d", 0.5, 0.5, 0.5], ["Sn", "2h", 0.5, 0.5, 0.2444]], "relaxed_in": "r²SCAN", "before_relaxation": {"source": "a calculated one from the Alexandria database", "space_group": "P4/mmm", "cell": {"a": 4.014, "c": 15.995}, "sites": [["Pd", "1a", 0, 0, 0], ["Pd", "1b", 0, 0, 0.5], ["Pd", "2g", 0, 0, 0.246], ["Pd", "4i", 0, 0.5, 0.1176], ["Pd", "4i", 0, 0.5, 0.3727], ["Al", "1c", 0.5, 0.5, 0], ["Sn", "1d", 0.5, 0.5, 0.5], ["Sn", "2h", 0.5, 0.5, 0.2442]]}}, "values": {"formation_energy_eV_per_atom": -0.519, "energy_above_hull_meV_per_atom": 18, "cohesive_energy_eV_per_atom": 4.43, "band_gap_eV": 0.0, "states_at_fermi_level_per_eV_per_atom": 0.53, "unenhanced_sommerfeld_coefficient_mJ_per_K2_per_mol_of_atoms": 1.24, "density_g_per_cm3": 11.01, "volume_Å3_per_atom": 15.65, "magnetic_order": "none", "formation_energy_with_spin_orbit_eV_per_atom": -0.515, "band_gap_with_spin_orbit_eV": 0.0, "states_at_fermi_level_with_spin_orbit_per_eV_per_atom": 0.53, "dimensions_of_bonding": 3, "is_polar": false, "nearest_neighbours_Å": {"Pd–Al": 2.72, "Pd–Pd": 2.72, "Pd–Sn": 2.81}, "neighbours": {"Pd1": "8 Pd at 2.72 Å and 4 Al at 2.81 Å [cuboctahedron]", "Pd2, Pd3 and Pd5": "4 Sn at 2.81 to 2.84 Å and 8 Pd at 2.81 to 2.84 Å [cuboctahedron]", "Pd4": "8 Pd (2 at 2.72, 4 at 2.81 and 2 at 2.84 Å), 2 Al at 2.72 Å and 2 Sn at 2.83 Å [cuboctahedron]", "Al": "12 Pd (8 at 2.72 and 4 at 2.81 Å) [cuboctahedron]", "Sn1 and Sn2": "12 Pd at 2.81 to 2.84 Å [cuboctahedron]"}, "shortest_distances_of_other_pairs_Å": {"Al–Sn": 3.86, "Al–Al": 3.98, "Sn–Sn": 3.98}, "lowest_mixture_of_other_formulas": [{"formula": "Pd3Sn", "space_group": "Pm-3m", "share_of_atoms": 0.75, "formation_energy_eV_per_atom": -0.5, "structure_is_from": "the Materials Project"}, {"formula": "Pd13Al5", "space_group": "C2/m", "share_of_atoms": 0.188, "formation_energy_eV_per_atom": -0.714, "structure_is_by_analogy": true}, {"formula": "Pd5Al", "space_group": "Pnma", "share_of_atoms": 0.062, "formation_energy_eV_per_atom": -0.463, "structure_is_from": "the Materials Project"}], "energy_above_that_mixture_meV_per_atom": 18}, "notes_on_the_results": {"notes": ["The relaxed crystal is itself among the listed phases, one from Alexandria.", "No lower state came from starting with parallel spins."]}, "run_times": {"relaxation_and_ground_state": ["The learned potential PET-MAD, first guess at the structure, which DFT may not use (16 atoms): 11 s on 4 vCPUs (AMD EPYC).", "r²SCAN single point, 2 runs (16 atoms): 17 s (32 k-points, spin-polarised) and 22 s (243 k-points, light settings) on 4 vCPUs.", "r²SCAN single point, 3 runs (16 atoms): from 15 s (243 k-points, spin-polarised, light settings) to 21 s (864 k-points) on 16 vCPUs (Intel Xeon), summing to 56 s.", "r²SCAN relaxation, 2 runs (16 atoms): 12 s (196 k-points, 5 steps) and 25 s (864 k-points, 4 steps) on 16 vCPUs (AMD EPYC).", "r²SCAN single point with band energies (16 atoms, 196 k-points, bands at 111 k-points): 22 s on 16 vCPUs (AMD EPYC).", "r²SCAN single point with density of states (16 atoms, 98 k-points, 784-point k-mesh for the density of states): 16 s on 16 vCPUs (Intel Xeon).", "r²SCAN+SOC single point with density of states (16 atoms, 98 k-points, 784-point k-mesh for the density of states): 68 s on 16 vCPUs (Intel Xeon).", "Together these used 56 vCPU-minutes."]}}